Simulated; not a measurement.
{"material": "amorphous Ge₁₄Te₅₀Se₃₆", "nominal_atomic_percent": {"Ge": 14.0, "Se": 36.0, "Te": 50.0}, "how_its_cells_were_made": "A learned potential (a NEP) cooled 6 melts of about 100 atoms (starting temperature 1200 K) at 0.7 K/ps, under 0.3 GPa, and another, PET-MAD, annealed them. VASP, in r²SCAN+rVV10 without spin, then relaxed each glass's atoms and volume at 0 K. The melts were cooled under a load, which was chosen to bring six trial glasses near their measured densities. So fast a quench leaves more disorder than a real glass has, and the composition may really crystallise or unmix.", "caution": "Some of these results are doubtful; see the notes after them.", "cell": "Number 5 of 6. One cell's values scatter about the glass's.", "atoms_in_the_cell": {"Ge": 14, "Se": 36, "Te": 50}, "structure": {"method": "A learned potential's quench, last relaxed in r²SCAN+rVV10 by our DFT code.", "cubic_cell_side_angstrom": 14.942, "positions_angstrom": {"Ge": [[3.49, 1.5, 0.67], [8.95, 12.91, 11.3], [9.25, 3.93, 0.31], [8.41, 11.74, 14.14], [7.84, 7.14, 1.63], [5.52, 8.67, 6.72], [1.79, 12.22, 2.38], [6.18, 8.79, 14.48], [5.31, 3.83, 8.47], [8.39, 4.18, 6.8], [7.09, 0.99, 6.53], [7.42, 13.0, 4.25], [4.24, 11.14, 4.0], [8.0, 7.55, 5.17]], "Se": [[2.85, 10.07, 2.38], [9.35, 0.34, 6.71], [4.64, 8.17, 8.89], [6.48, 11.03, 3.33], [2.02, 1.24, 7.67], [10.99, 13.42, 10.24], [9.05, 10.66, 12.09], [5.92, 13.99, 5.83], [0.61, 5.34, 11.61], [7.05, 2.99, 5.21], [5.11, 14.72, 0.88], [11.04, 5.5, 0.0], [4.34, 4.12, 10.59], [4.65, 3.54, 0.94], [8.38, 7.8, 14.36], [3.72, 4.59, 6.86], [10.11, 1.86, 0.81], [3.93, 10.37, 6.23], [6.01, 1.55, 8.56], [7.97, 4.15, 13.26], [5.58, 7.91, 1.68], [9.12, 8.38, 3.23], [5.71, 6.96, 5.04], [9.42, 11.04, 1.2], [7.51, 13.19, 9.44], [3.28, 13.31, 3.93], [9.59, 5.82, 5.56], [9.32, 11.89, 5.19], [6.14, 11.19, 14.51], [7.84, 9.18, 6.91], [2.61, 1.16, 13.42], [7.89, 4.8, 2.11], [8.35, 14.51, 2.67], [1.44, 12.3, 7.89], [8.57, 14.0, 13.4], [7.16, 5.34, 8.43]], "Te": [[1.25, 7.79, 6.79], [14.46, 6.53, 1.09], [11.55, 3.16, 11.48], [6.56, 1.33, 2.37], [0.82, 6.6, 4.17], [11.19, 5.06, 9.46], [3.33, 14.68, 10.1], [4.34, 8.28, 12.7], [12.62, 8.8, 4.36], [12.97, 11.68, 12.22], [14.28, 14.13, 12.13], [10.88, 2.66, 3.69], [0.17, 0.85, 5.84], [9.75, 7.02, 10.78], [12.46, 0.58, 13.86], [14.59, 3.13, 1.97], [14.84, 10.07, 5.36], [13.2, 0.29, 7.71], [9.92, 2.45, 8.07], [14.41, 6.38, 8.31], [14.43, 12.49, 3.55], [1.78, 1.09, 2.6], [10.6, 11.14, 8.73], [12.81, 9.58, 9.45], [12.27, 3.76, 6.02], [12.26, 5.14, 2.23], [4.39, 14.41, 12.61], [2.96, 12.0, 13.57], [3.18, 2.93, 4.71], [11.28, 8.34, 7.52], [1.17, 9.17, 10.82], [8.97, 2.34, 11.8], [1.0, 13.18, 0.07], [13.87, 12.49, 7.65], [5.26, 12.08, 10.08], [11.96, 8.12, 11.89], [11.83, 11.91, 1.71], [11.36, 13.05, 4.26], [2.51, 7.26, 14.6], [3.14, 4.87, 2.75], [2.25, 4.76, 13.5], [12.89, 0.93, 3.11], [14.76, 9.74, 13.19], [2.04, 5.07, 9.4], [6.42, 9.39, 10.3], [14.23, 2.68, 14.1], [0.7, 2.58, 9.34], [14.92, 4.02, 5.14], [13.06, 9.0, 1.59], [1.93, 11.94, 10.46]]}}, "density": {"method": "The volume that VASP's r²SCAN+rVV10 gave after the learned potential's quench.", "known_error": "It was about 4% under the measured density in 32 chalcogenide glasses and films.", "g_per_cm3": 5.1}, "thermal_conductivity": {"method": "Calculated by the harmonic theory of Allen and Feldman, in r²SCAN+rVV10 without spin, by our plane-wave PAW DFT code. That relaxed the cell's atoms again at its volume, to 0.003 eV/Å, and found its force constants by perturbation theory, at 300 eV and Γ. They were interpolated to 4×4×4 wavevectors. The long-ranged forces of the Born charges are left out in this cell, and the levels there are smeared by 0.05 eV. A mode's diffusivity sums its couplings to the others by the heat flux, and we gave that sum's delta function a Gaussian's standard deviation of 0.31 meV, which is four spacings of the lower half of the modes. The modes have Bose–Einstein statistics, and the structure is frozen at every temperature. Anharmonicity, the long free paths of sound waves, any electrons' heat and a film's interfaces are left out.", "known_error": "It usually reads low, and it failed its check on changes. For about 35 chalcogenide glasses and films at room temperature, it gave a median of about 0.75 of the measured value, and 0.6 to 1.15 for eight in ten. Most bulk selenides read about 0.7, as did Ge₂Sb₂Te₅, the best-measured film, while one laboratory's films and two Te-rich glasses mostly read high. It followed the changes among bulk Ge–Ga–Se glasses, but among like tellurides it did worse than assuming none. Other temperatures are unchecked, and many such glasses soften or crystallise below 600 K.", "at_300_k_w_per_m_k": 0.13, "along_x_y_and_z_at_300_k_w_per_m_k": [0.132, 0.127, 0.132], "by_temperature_w_per_m_k": {"100 K": 0.123, "150 K": 0.127, "200 K": 0.129, "250 K": 0.13, "300 K": 0.13, "400 K": 0.131, "500 K": 0.131, "600 K": 0.131}, "notes_on_the_results": {"cautions": ["Its response to a field was very uneven, or off by over 10% by the program's estimate, so it was run again without the field."]}}, "notes_on_the_results": {"caution": ["Some or all of this glass's cells have partly unmixed, into domains about as wide as a cell. So the values can depend on the cell's size, and needn't be a uniform glass's. "]}, "run_times": ["r²SCAN+rVV10 relaxation, perturbation theory with a field and Allen–Feldman sums in our DFT code (100 atoms): 3,018 s on 16 vCPUs (AMD EPYC).", "r²SCAN+rVV10 relaxation, perturbation theory and Allen–Feldman sums in our DFT code (100 atoms): 3,456 s on 16 vCPUs (AMD EPYC)."]}